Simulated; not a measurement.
{"material": "PtS₂ on MoS₂", "family": "stacked monolayers of transition-metal dichalcogenides", "design": {"first": "MoS2", "second": "PtS2"}, "what": "The band offsets of one monolayer on another. The barrier for an electron is the second sheet's conduction edge less the first's, and for a hole the first's valence edge less the second's. Where a sheet's two faces are of different elements, the one named last faces the other sheet. A polar sheet's free structure may be given either way up. No sheet's stability was tested. Structures are Cartesian, in Å.", "method": "Each free sheet is relaxed in r²SCAN+rVV10 within its structure type, after a rough relaxation in PBEsol. Its band edges against the vacuum are HSE06's, with r²SCAN's shift by spin–orbit coupling. A slightly strained common cell, relaxed in r²SCAN+rVV10, adds the dipole that joining makes. It stands for a twisted or incommensurate stack, on which the spacing and binding depend. The sheets' mixing of states and screening of each other are left out, as are excitons, and an alloy is one ordered cell. All is in VASP, without spin polarisation.", "check_against_measurements": {"summary": "Five measured barriers for electrons, all between dichalcogenides of Mo, W or Pt, were missed by 0.07 eV on average, and the difference between two that share a sheet by 0.13 eV, against 0.29 for predicting no change. Three are differences of excitons' energies that neglect their binding, so are probably too small (Baranowski 2017, Catanzaro 2023, Zhao 2024), one is converted from a valence offset (Li 2021, with Goryca 2019's gaps), and the only one from tunnelling spectra was missed by 0.26 eV (Zhang 2025). No polar sheet, no sheet of Zr, Hf or Pd, and no gap or binding energy was checked.", "properties": {"barrier for electrons": {"bar": "missed, with only five measured junctions and four independent changes, where it asks for six of each (their error in a change was 0.13 eV, against 0.29 for predicting none)", "least_change_taken_as_resolved": "0.3 eV"}}, "failed": {"barrier for holes": "an error in a change of 1.12 eV, against a bar of 0.35 and 1.07 for predicting no change, mostly through three doubtful measurements among nine"}}, "caution": "Some of these results are doubtful; see the notes after them.", "first": {"name": "MoS2", "formula": "MoS2", "structure_type": "trigonal prisms, like MoS₂", "edges_against_the_facing_vacuum_eV": {"r2SCAN": {"valence": -6.111, "conduction": -4.344}, "HSE06": {"valence": -6.361, "conduction": -4.207}, "HSE06_with_spin_orbit_shift": {"valence": -6.286, "conduction": -4.212}}, "edges_in_this_cell's_zone": ["K", "K"], "gap_eV": 2.074, "least_direct_gap_eV": 2.074, "vacuum_rise_from_far_to_facing_side_eV": 0.0, "before_relaxing": {"symbols": ["S", "Mo", "S"], "cell": [[3.1571, 0.0, 0.0], [-1.57855, 2.734129, 0.0], [0.0, 0.0, 17.153204]], "positions": [[-0.0, 1.822753, 7.0], [0.0, 0.0, 8.576602], [-0.0, 1.822753, 10.153204]]}, "relaxed": {"symbols": ["S", "Mo", "S"], "cell": [[3.174149, 0.0, 0.0], [-1.587075, 2.748894, 0.0], [0.0, 0.0, 17.111484]], "positions": [[-0.0, 1.832596, 7.0], [-0.0, 0.0, 8.555742], [-0.0, 1.832596, 10.111484]]}}, "second": {"name": "PtS2", "formula": "PtS2", "structure_type": "octahedra, like CdI₂", "edges_against_the_facing_vacuum_eV": {"r2SCAN": {"valence": -6.638, "conduction": -4.574}, "HSE06": {"valence": -7.033, "conduction": -4.344}, "HSE06_with_spin_orbit_shift": {"valence": -6.944, "conduction": -4.323}}, "edges_in_this_cell's_zone": ["0.49 Å⁻¹ from Γ", "0.46 Å⁻¹ from Γ"], "gap_eV": 2.621, "least_direct_gap_eV": 2.742, "vacuum_rise_from_far_to_facing_side_eV": -0.0, "before_relaxing": {"symbols": ["S", "Pt", "S"], "cell": [[3.4463, 0.0, 0.0], [-1.72315, 2.984583, 0.0], [0.0, 0.0, 16.719636]], "positions": [[-0.0, 1.989722, 7.0], [0.0, 0.0, 8.359818], [1.72315, 0.994861, 9.719636]]}, "relaxed": {"symbols": ["S", "Pt", "S"], "cell": [[3.526141, 0.0, 0.0], [-1.76307, 3.053728, 0.0], [0.0, 0.0, 16.491463]], "positions": [[-0.0, 2.035818, 7.0], [-0.0, 0.0, 8.245732], [1.76307, 1.017909, 9.491463]]}}, "alignment": "type II, with electrons in PtS₂ and holes in MoS₂, 1.97 eV apart", "barriers_from_first_into_second_eV": {"electron": -0.099, "hole": 0.646}, "stack": {"principal_strains": [[-0.0101, -0.0101], [0.0104, 0.0104]], "spacing_A": 3.395, "rigid_binding_meV_per_A2": 16.15, "rise_of_second_sheet_by_the_dipole_eV": 0.012, "before_relaxing": {"symbols": ["S", "Mo", "S", "S", "Mo", "S", "S", "Mo", "S", "S", "Mo", "S", "S", "Mo", "S", "S", "Mo", "S", "S", "Mo", "S", "S", "Mo", "S", "S", "Mo", "S", "S", "Pt", "S", "S", "Pt", "S", "S", "Pt", "S", "S", "Pt", "S", "S", "Pt", "S", "S", "Pt", "S", "S", "Pt", "S"], "cell": [[9.426365, 0.0, 0.0], [-4.713182, 8.163472, 0.0], [0.0, 0.0, 23.004947]], "positions": [[0.0, 1.814105, 7.0], [0.0, 0.0, 8.555742], [0.0, 1.814105, 10.111484], [-1.57106, 4.535262, 7.0], [-1.571061, 2.721157, 8.555742], [-1.57106, 4.535262, 10.111484], [-3.142121, 7.256419, 7.0], [-3.142122, 5.442314, 8.555742], [-3.142121, 7.256419, 10.111484], [3.142122, 1.814105, 7.0], [3.142122, 0.0, 8.555742], [3.142122, 1.814105, 10.111484], [1.571061, 4.535262, 7.0], [1.571061, 2.721157, 8.555742], [1.571061, 4.535262, 10.111484], [0.0, 7.256419, 7.0], [0.0, 5.442314, 8.555742], [0.0, 7.256419, 10.111484], [6.284243, 1.814105, 7.0], [6.284243, 0.0, 8.555742], [6.284243, 1.814105, 10.111484], [4.713183, 4.535262, 7.0], [4.713182, 2.721157, 8.555742], [4.713183, 4.535262, 10.111484], [3.142122, 7.256419, 7.0], [3.142122, 5.442314, 8.555742], [3.142122, 7.256419, 10.111484], [5.023183, 2.891158, 16.004947], [5.696494, 4.834841, 14.759215], [3.67656, 4.446104, 13.513484], [0.983312, 7.555999, 16.004947], [6.369806, 1.33621, 14.759215], [4.349871, 0.947474, 13.513484], [1.656624, 4.057368, 16.004947], [2.329935, 6.001051, 14.759215], [0.310001, 5.612315, 13.513484], [2.329936, 0.558737, 16.004947], [3.003247, 2.50242, 14.759215], [0.983313, 2.113684, 13.513484], [-1.709935, 5.223578, 16.004947], [-1.036624, 7.167261, 14.759215], [-3.056558, 6.778525, 13.513484], [8.389742, 1.724948, 16.004947], [-0.363312, 3.668631, 14.759215], [7.043118, 3.279894, 13.513484], [4.349871, 6.389788, 16.004947], [0.31, 0.17, 14.759215], [3.003248, 7.944735, 13.513484]]}, "relaxed": {"symbols": ["S", "Mo", "S", "S", "Mo", "S", "S", "Mo", "S", "S", "Mo", "S", "S", "Mo", "S", "S", "Mo", "S", "S", "Mo", "S", "S", "Mo", "S", "S", "Mo", "S", "S", "Pt", "S", "S", "Pt", "S", "S", "Pt", "S", "S", "Pt", "S", "S", "Pt", "S", "S", "Pt", "S", "S", "Pt", "S"], "cell": [[9.426365, 0.0, 0.0], [-4.713182, 8.163472, 0.0], [0.0, 0.0, 22.985472]], "positions": [[-0.000721, 1.816335, 7.001269], [-0.001174, 0.000138, 8.563677], [-0.004974, 1.811941, 10.13342], [-1.571349, 4.534919, 7.002015], [7.853708, 2.72173, 8.568809], [-1.569571, 4.538096, 10.137962], [-3.140354, 7.256158, 7.0], [6.285676, 5.442914, 8.566252], [-3.143291, 7.260846, 10.126549], [3.143564, 1.815609, 7.001447], [3.142919, 0.001749, 8.567513], [3.139478, 1.816481, 10.136814], [1.571618, 4.534343, 7.002234], [1.569893, 2.721127, 8.568892], [1.572024, 4.533569, 10.139478], [0.000222, 7.257415, 7.002188], [0.0008, 5.442668, 8.569273], [-0.000168, 7.257018, 10.138747], [6.282279, 1.814953, 7.001738], [6.283763, -0.000533, 8.568467], [6.283632, 1.812135, 10.138123], [4.713915, 4.5328, 7.000377], [4.713411, 2.720821, 8.569417], [4.718566, 4.535981, 10.132413], [3.140141, 7.255028, 7.000487], [3.142921, 5.439894, 8.566895], [3.143618, 7.251321, 10.128917], [5.02218, 2.891244, 15.985472], [5.696793, 4.832648, 14.756152], [3.673182, 4.447046, 13.530306], [0.98322, 7.556004, 15.984028], [6.369225, 1.337423, 14.75745], [4.352255, 0.945704, 13.527124], [1.657261, 4.057143, 15.982909], [2.329029, 6.001257, 14.754542], [0.308053, 5.611701, 13.525919], [2.330267, 0.558795, 15.983775], [3.003854, 2.502349, 14.756284], [0.987819, 2.115766, 13.530019], [-1.711396, 5.22256, 15.983175], [-1.036053, 7.166296, 14.756251], [-3.055098, 6.773475, 13.535606], [8.390155, 1.725155, 15.983196], [-0.363017, 3.669849, 14.753959], [7.043306, 3.278074, 13.527359], [4.349926, 6.38997, 15.983039], [0.310822, 0.170645, 14.755276], [3.000876, 7.95129, 13.533238]]}}, "notes_on_the_results": {"warnings": ["One barrier is too near zero for this method to settle the type of alignment."]}, "run_times": ["r²SCAN+rVV10 relaxation of a free sheet in VASP, on 10×10 k-points (3 atoms): 214 s on 16 vCPUs (AMD EPYC).", "r²SCAN and HSE06 bands of a free sheet in VASP, on 18×18 k-points, 2 runs (3 atoms): 207 to 285 s each on 16 vCPUs (AMD EPYC).", "r²SCAN bands of a free sheet with spin–orbit coupling in VASP, on 36×36 k-points, 2 runs (3 atoms): 238 to 313 s each on 16 vCPUs (AMD EPYC).", "r²SCAN+rVV10 relaxation of a free sheet in VASP, on 9×9 k-points (3 atoms): 196 s on 16 vCPUs (Intel Xeon).", "r²SCAN+rVV10 search for the stack's spacing in VASP, on 3×3 k-points (48 atoms): 716 s on 16 vCPUs (AMD EPYC).", "r²SCAN+rVV10 relaxation of the stack in VASP, on 3×3 k-points (48 atoms): 1,589 s on 16 vCPUs (AMD EPYC).", "r²SCAN+rVV10 energy and dipole of the stack in VASP, on 3×3 k-points (48 atoms): 572 s on 16 vCPUs (AMD EPYC).", "r²SCAN+rVV10 energy and dipole of the stack's lower sheet in VASP, on 3×3 k-points (27 atoms): 780 s on 16 vCPUs (Intel Xeon).", "r²SCAN+rVV10 energy and dipole of the stack's upper sheet in VASP, on 3×3 k-points (21 atoms): 390 s on 16 vCPUs (AMD EPYC)."]}